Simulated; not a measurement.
{"formula": "SiP2O7", "space_group": "Pa-3", "property": "relaxed structure and ground state", "method": {"name": "r²SCAN", "program": "dft", "in_general": "The crystal is relaxed with density functional theory in a plane-wave PAW code, using r²SCAN, a meta-GGA functional, with spin. DFT starts from a learned potential's guess (PET-MAD or PET-OMat) where that lies near the starting structure, and from the starting structure too where the guess goes far. A few collinear magnetic orders are tried wherever a moment survives, and the relaxation keeps the starting symmetry unless such an order lowers it. All this is at 0 K, for perfectly ordered crystals, without zero-point energy, spin–orbit coupling, a Hubbard U or long-range dispersion forces.", "caveats": ["This is the small average cell, with straight P–O–P links. The real cubic crystal has a cell 27 times as large, in which most are bent."]}, "values": {"volume_Å3_per_atom": 11.24, "density_g_per_cm3": 2.99, "formation_energy_eV_per_atom": -2.469, "cohesive_energy_eV_per_atom": 5.6, "band_gap_eV": 6.68, "least_direct_gap_eV": 6.68, "magnetic_order": "none"}, "structure": {"cell": {"a": 7.66}, "sites": [["Si", "4a", 0, 0, 0], ["P", "8c", 0.3805, 0.3805, 0.3805], ["O", "4b", 0.5, 0.5, 0.5], ["O", "24d", 0.0612, 0.6943, 0.3971]], "relaxed_in": "r²SCAN", "starting_structure": "a calculated one from the Materials Project", "before_relaxation": {"space_group": "Pa-3", "cell": {"a": 7.734}, "sites": [["Si", "4a", 0, 0, 0], ["P", "8c", 0.381, 0.381, 0.381], ["O", "4b", 0.5, 0.5, 0.5], ["O", "24d", 0.0609, 0.6952, 0.3988]]}}, "notes_on_the_results": {"notes": ["Relaxed SiP₂O₇: space group Pa-3, 40 atoms in the primitive cell, 11.24 Å³ per atom, 2.99 g/cm³", "Neighbours: Si has 6 O at 1.75 Å [SiO₆ octahedron]. P has 4 O (3 at 1.50 and 1 at 1.59 Å). O1 has 2 P at 1.59 Å (180° apart). O2 has 1 P at 1.50 Å and 1 Si at 1.75 Å (P–O–Si 158°).", "Formation energy: −2.469 eV per atom, from Si (space group Fd-3m), black P (space group Cmce; measured enthalpies start from red P or else from white P, which lies higher) and O₂ molecules.", "Magnetism: no moments survive from a start with parallel spins.", "Band gap (r²SCAN): 6.68 eV, direct, at Γ."]}, "run_times": {"this_calculation": ["The learned potential PET-MAD, first guess at the structure, which DFT may not use (40 atoms): 16 s on 4 vCPUs (AMD EPYC).", "r²SCAN single point (40 atoms, 3×3×3 k-mesh, spin-polarised): 14 s on 4 vCPUs (AMD EPYC).", "r²SCAN single point (40 atoms, 5×5×5 k-mesh): 5 s on 16 vCPUs (AMD EPYC).", "r²SCAN relaxation (40 atoms, 3×3×3 k-mesh, 6 steps): 11 s on 16 vCPUs (AMD EPYC).", "r²SCAN single point with band energies (40 atoms, 3×3×3 k-mesh, bands at 15 k-points): 5 s on 16 vCPUs (AMD EPYC).", "r²SCAN single point with band energies (40 atoms, 3×3×3 k-mesh, bands at 2 k-points): 9 s on 4 vCPUs (AMD EPYC).", "Together these used 8.2 vCPU-minutes."]}}